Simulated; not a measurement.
{"formula": "Pd31Si12", "space_group": "P321", "property": "relaxed structure and formation energy", "method": {"name": "r²SCAN", "program": "dft", "known_error": "On alloys and other crystals with few anions or none in our tests, it missed measured formation enthalpies by 0.05 eV per atom and volumes by 1.5% on average. Its competing phases and elements may have used any of our builds. Put on one zero, their energies agreed within 0.13 meV per atom in nine of ten, but about one magnetic run in fifty ended in another state."}, "notes": ["A learned potential took the relaxation's first steps, and DFT finished it. No distortion of lower symmetry was looked for, except any that an order of spins or orbitals brings, so the crystal may be unstable against one.", "The hull is built from a list of measured and predicted phases of these elements, in the same method. Most of those were relaxed by a learned potential and then loosely by DFT, which in a few left the potential's cell as it was.", "In our tests the cohesive energies of 22 transition metals missed by 0.4 eV per atom on average, and a compound carries its elements' errors in proportion.", "The states at the Fermi level are averaged over about 0.1 eV.", "A label such as Pd1 counts that element's sites, in the structure's order.", "The formation energy is relative to fcc Pd (ferromagnetic in r²SCAN, unlike the real metal; the moments lower that metal by about 10 meV per Pd atom) and diamond Si.", "Our list of phases has no other structure of this formula, so none was compared."], "values": {"formation_energy_eV_per_atom": -0.583, "energy_above_hull_meV_per_atom": 51, "cohesive_energy_eV_per_atom": 4.84, "band_gap_eV": 0.0, "states_at_fermi_level_per_eV_per_atom": 0.4, "unenhanced_sommerfeld_coefficient_mJ_per_K2_per_mol_of_atoms": 0.95, "density_g_per_cm3": 9.87, "volume_Å3_per_atom": 14.23, "magnetic_order": "none", "dimensions_of_bonding": 3, "is_polar": false, "nearest_neighbours_Å": {"Pd–Si": 2.38}, "neighbours": {"Pd1": "3 Si at 2.48 Å and 6 Pd at 2.90 Å", "Pd2": "4 Si (1 at 2.42 and 3 at 2.65 Å) and 7 Pd (1 at 2.61, 3 at 2.74 and 3 at 2.79 Å)", "Pd3": "4 Si (3 at 2.48 and 1 at 3.01 Å) and 9 Pd (3 at 2.77, 3 at 2.82 and 3 at 2.84 Å)", "Pd4": "4 Si (3 at 2.60 and 1 at 2.97 Å) and 9 Pd (3 at 2.78, 3 at 2.83 and 3 at 2.84 Å)", "Pd5": "4 Si at 2.38 to 2.83 Å and 9 Pd at 2.77 to 3.13 Å", "Pd6": "4 Si (2 at 2.41 to 2.42 and 2 at 2.72 to 2.75 Å, the nearest two 119° apart) and 8 Pd at 2.73 to 3.03 Å [distorted anticuboctahedron]", "Pd7": "3 Si (1 at 2.42, 1 at 2.51 and 1 at 2.53 Å) and 8 Pd at 2.73 to 2.96 Å", "Pd8": "3 Si (1 at 2.42, 1 at 2.47 and 1 at 2.57 Å) and 10 Pd at 2.74 to 3.13 Å", "Si1": "7 Pd (4 at 2.42 and 3 at 2.53 Å)", "Si2 and Si3": "10 Pd at 2.38 to 3.01 Å", "Si4": "9 Pd at 2.42 to 2.72 Å", "Si5": "10 Pd at 2.42 to 2.83 Å"}, "shortest_distances_of_other_pairs_Å": {"Si–Si": 3.82}, "lowest_mixture_of_other_formulas": [{"formula": "Pd3Si", "space_group": "Pnma", "share_of_atoms": 0.651, "formation_energy_eV_per_atom": -0.608, "structure_is_from": "the Materials Project"}, {"formula": "Pd2Si", "space_group": "P-62m", "share_of_atoms": 0.349, "formation_energy_eV_per_atom": -0.683, "structure_is_from": "the Materials Project"}], "energy_above_that_mixture_meV_per_atom": 51}, "structure": {"cell": {"a": 7.116, "c": 13.951}, "sites": [["Pd", "1a", 0, 0, 0], ["Pd", "2c", 0, 0, 0.4066], ["Pd", "2d", "1/3", "2/3", 0.0626], ["Pd", "2d", "1/3", "2/3", 0.5702], ["Pd", "6g", 0.0586, 0.7022, 0.701], ["Pd", "6g", 0.0603, 0.3559, 0.1926], ["Pd", "6g", 0.0912, 0.6899, 0.9075], ["Pd", "6g", 0.1013, 0.4261, 0.4075], ["Si", "2c", 0, 0, 0.2332], ["Si", "2d", "1/3", "2/3", 0.278], ["Si", "2d", "1/3", "2/3", 0.7828], ["Si", "3e", 0.3491, 0, 0], ["Si", "3f", 0.6757, 0, 0.5]], "relaxed_in": "r²SCAN", "before_relaxation": {"source": "a guess, made by putting other elements into another crystal's structure, and relaxing or resizing it with learned potentials", "space_group": "P321", "cell": {"a": 7.121, "c": 13.94}, "sites": [["Pd", "1a", 0, 0, 0], ["Pd", "2c", 0, 0, 0.4061], ["Pd", "2d", "1/3", "2/3", 0.0632], ["Pd", "2d", "1/3", "2/3", 0.5701], ["Pd", "6g", 0.06, 0.704, 0.7007], ["Pd", "6g", 0.0619, 0.356, 0.1928], ["Pd", "6g", 0.0939, 0.6891, 0.907], ["Pd", "6g", 0.1021, 0.4277, 0.4068], ["Si", "2c", 0, 0, 0.2317], ["Si", "2d", "1/3", "2/3", 0.2761], ["Si", "2d", "1/3", "2/3", 0.7807], ["Si", "3e", 0.3477, 0, 0], ["Si", "3f", 0.676, 0, 0.5]]}}, "notes_on_the_results": {"notes": ["The relaxed crystal is itself among the listed phases, one built by analogy with a form of Ni₃₁Si₁₂.", "No lower state came from starting with parallel spins."]}, "run_times": {"relaxation_and_ground_state": ["The learned potential PET-MAD, first guess at the structure, which DFT may not use (43 atoms): 10 s on 4 vCPUs (AMD EPYC).", "r²SCAN single point, 5 runs (43 atoms): from 33 s (75 k-points, light settings) to 75 s (75 k-points, spin-polarised, light settings) on 16 vCPUs (Intel Xeon), summing to 4.5 min.", "r²SCAN relaxation (43 atoms, 81 k-points, 5 steps): 96 s on 16 vCPUs (Intel Xeon).", "r²SCAN single point with band energies (43 atoms, 108 k-points, bands at 76 k-points): 2.7 min on 16 vCPUs (Intel Xeon).", "Together these used 2.3 vCPU-hours."]}}